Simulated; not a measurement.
{"reaction": "Zr(NMe2)3(OtBu) → Zr(NMe2)3(OH) + Me2C=CH2", "what": "Loss of an alkene from OtBu in (tert-butoxo)tris(dimethylamido)zirconium, in the gas", "ligands": {"NMe2": "dimethylamido", "OtBu": "tert-butoxo", "OH": "hydroxo"}, "about": "Each species is calculated as one uncharged molecule in vacuum, in its lowest form found, whatever its form in a real solid, liquid or vapour. Molecules are chosen to fill series, and some have never been made.", "series": ["Loss of an alkene from OtBu in M(NMe2)3(OtBu), in the gas", "Loss of an alkene from X in Zr(NMe2)3X, in the gas", "Loss of an alkene from OtBu in Zr(OtBu)Z3, in the gas"], "method": {"program": "The DFT code, in Gaussian basis sets, with all electrons and scalar relativity (X2C).", "structures": "Shapes, conformers and spins were searched with the learned potential OrbMol-v2. The lowest few of each spin were then relaxed in PBE0-D3(BJ), which also gave the harmonic vibrations. That used x2c-TZVPPall on C and H, and the energies' basis on other atoms.", "energies": "Single points on those structures, each with a search for lower electronic states, in x2c-TZVPPall (quadruple zeta from K on) with added diffuse functions, and with no counterpoise correction. Open shells are unrestricted, and so is a singlet where that lowers it. Each species has the spin that is lowest in ωB97M-V, which is the main method. ωB97M(2) is a double hybrid.", "CCSD(T)": "On restricted Hartree–Fock orbitals, in x2c-TZVPPall, plus MP2's change on going to x2c-QZVPPall with added diffuse functions. Hf to Hg instead have cc-pwCVTZ-PP and cc-pwCVQZ-PP, with core potentials. The valence is correlated, with any shells just under it, and the rest is frozen. It isn't extrapolated to a complete basis.", "thermal_terms": "An ideal gas at 1 bar, of rigid rotors with PBE0-D3(BJ)'s unscaled harmonic vibrations. The entropy of modes under about 100 cm⁻¹ is damped by Grimme's formula. Only one conformer counts, so entropies and free energies of floppy molecules are rough. All the methods share these terms, and the spin–orbit shift.", "charges_and_bond_orders": "Intrinsic charges and spin populations come from the DFT code's own form of intrinsic atomic orbitals, and bond orders are Wiberg–Mayer indices in similar orbitals.", "spin_orbit_coupling": "Its shift is that of self-consistent two-component PBE0, in a triple-zeta basis with spin–orbit core potentials on heavy atoms. A light degenerate radical has its first-order lowering instead, and a free F, Cl or Br atom has its hydride's shift plus that lowering (an atom's from the DFT code's built-in PBE atom)."}, "check_against_measurements": "This kind of step is unchecked, as the check had no such case. On 16 measured enthalpies of reductive elimination (of H2, CH4, SiH4 or a halogen, mostly from groups 13 and 14), ωB97M-V is off by a mean of 11 kJ/mol (3.7%), and passes the marks that were set beforehand.", "check_of_the_search": "Of 139 random reactions that were searched again, with 2.5 times the effort and other random starts, 0 of 263 species and 2 of 32 saddles came out over 4 kJ/mol lower. The largest fall in a barrier was 41 kJ/mol (13%). The reaction enthalpies moved by a mean of 0.1 kJ/mol (0.04%). That leaves out 1 whose repeat hadn't ended.", "products_less_reactants": {"enthalpy_at_298_K_kJ_per_mol": {"ωB97M-V": 73.4, "PBE0-D3(BJ)": 79.8, "r²SCAN-D4": 75.7, "ωB97M(2)": 77.7, "CCSD(T)": 75.6}, "agreement": "The 5 values agree on its sign. They span 6 kJ/mol, or 9% of ωB97M-V's.", "its_parts_kJ_per_mol": {"ωB97M-V electronic energy": 84.3, "spin–orbit shift": 0.0, "PBE0-D3(BJ) zero-point energy": -14.1, "heating to 298 K": 3.2}, "PBE0-D3(BJ)_entropy_at_298_K_J_per_mol_K": 205, "ωB97M-V_Gibbs_energy_at_1_bar_kJ_per_mol": {"298 K": 12, "500 K": -32, "700 K": -77}, "D3(BJ)_dispersion's_part_of_PBE0's_value_kJ_per_mol": 17.9}, "barrier": {"path": "One step, in the reactant's spin, in which a hydrogen moves from the alkyl group's second carbon to the ligand's donor atom, whose bond to that group breaks. No other mechanism was searched, and one may be faster.", "search": "It's the lowest found in 48 tries with the learned potential OrbMol-v2, refined in PBE0-D3(BJ). Only the potential's own saddle, which lies close by, was followed downhill to both sides.", "check_against_measurements": "This kind of step is unchecked, as the check had no such case. A check on 9 measured activation energies (of β-hydride elimination from alkyls of B, Al and Ga, and of the decay of SiH4, Si2H6 and GeH4) missed its marks, as only 5 gave a saddle in PBE0. With ωB97M-V added for such saddles, 9 of the same cases give one, and ωB97M-V is off by a mean of 10 kJ/mol (6.3%), and most on Si2H6, whose saddle lies under its products. Its changes between like molecules are 83% off, and too few are clear for a verdict.", "from_the_separate_reactants_to_the_saddle_without_tunnelling": {"enthalpy_at_298_K_kJ_per_mol": {"ωB97M-V": 257.5, "PBE0-D3(BJ)": 249.2, "r²SCAN-D4": 233.1, "ωB97M(2)": 257.6, "CCSD(T)": 264.9}, "agreement": "The 5 values agree on its sign. They span 32 kJ/mol, or 12% of ωB97M-V's.", "its_parts_kJ_per_mol": {"ωB97M-V electronic energy": 277.1, "spin–orbit shift": 0.0, "PBE0-D3(BJ) zero-point energy": -19.9, "heating to 298 K": 0.3}, "PBE0-D3(BJ)_entropy_at_298_K_J_per_mol_K": 5, "ωB97M-V_Gibbs_energy_at_1_bar_kJ_per_mol": {"298 K": 256, "500 K": 254, "700 K": 252}, "D3(BJ)_dispersion's_part_of_PBE0's_value_kJ_per_mol": -4.5}, "saddle_in_PBE0-D3(BJ)": {"imaginary_wavenumber_cm⁻¹": 1524, "breaking": [{"bond": "C–H", "length_Å": 1.252, "order": 0.51}, {"bond": "O–C", "length_Å": 2.178, "order": 0.24}], "forming": [{"bond": "O–H", "length_Å": 1.432, "order": 0.25}], "moving_hydrogen's_intrinsic_charge_e": 0.33, "centre's_intrinsic_charge_e": 1.42, "atoms_Å": "Zr 0.000 0.000 0.000; C -1.243 2.007 -1.938; N -1.399 0.701 -1.353; C -2.565 0.021 -1.849; H -1.181 1.961 -3.036; H -2.077 2.681 -1.689; H -0.320 2.485 -1.590; H -3.492 0.571 -1.622; H -2.651 -0.971 -1.400; H -2.532 -0.108 -2.942; C -0.133 2.524 1.810; N 0.106 1.107 1.741; C 0.379 0.548 3.039; H 0.739 3.069 2.204; H -0.354 2.935 0.820; H -0.987 2.769 2.460; H 0.530 -0.533 2.971; H -0.448 0.720 3.745; H 1.283 0.984 3.492; C 3.049 0.845 -0.385; N 1.879 0.188 -0.900; C 2.066 -0.255 -2.255; H 2.876 1.193 0.635; H 3.337 1.718 -0.993; H 3.927 0.177 -0.367; H 1.150 -0.706 -2.652; H 2.334 0.573 -2.932; H 2.871 -1.005 -2.346; C 2.322 -2.847 0.810; C 1.101 -3.560 0.375; C 0.227 -4.141 1.320; C 0.966 -3.884 -1.064; O -0.243 -1.846 0.363; H 3.158 -3.552 0.716; H 2.523 -1.983 0.175; H 2.257 -2.536 1.851; H -0.353 -3.048 1.133; H -0.423 -4.940 0.981; H 0.565 -4.198 2.349; H 1.557 -4.791 -1.247; H 1.353 -3.089 -1.697; H -0.068 -4.097 -1.324"}}, "rates": {"method": "Transition-state theory for this one path, with no tunnelling or recrossing. It's capped where the step or its reverse would outrun the collisions of hard spheres 5 Å across. It's the forward rate alone, in the high-pressure limit, so a small molecule at a reactor's pressure can be far slower, and a surface far faster. The rates aren't checked against measurements, and an error of 10 kJ/mol changes one 8-fold at 300 °C. The methods share their entropies, whose error can be tenfold too, and isn't in the spread.", "200 °C": {"log10_of_the_rate_per_s": {"ωB97M-V": -15.1, "PBE0-D3(BJ)": -14.2, "r²SCAN-D4": -12.4, "ωB97M(2)": -15.1, "CCSD(T)": -15.9}, "spread_across_methods_in_powers_of_ten": 3.5, "in_ωB97M-V": {"set_by": "the saddle", "ΔH_kJ_per_mol": 258, "log10_of_the_prefactor_of_exp(−ΔH/RT)_per_s": 13.4}}, "300 °C": {"log10_of_the_rate_per_s": {"ωB97M-V": -10.0, "PBE0-D3(BJ)": -9.3, "r²SCAN-D4": -7.8, "ωB97M(2)": -10.0, "CCSD(T)": -10.7}, "spread_across_methods_in_powers_of_ten": 2.9, "in_ωB97M-V": {"set_by": "the saddle", "ΔH_kJ_per_mol": 258, "log10_of_the_prefactor_of_exp(−ΔH/RT)_per_s": 13.5}}, "400 °C": {"log10_of_the_rate_per_s": {"ωB97M-V": -6.4, "PBE0-D3(BJ)": -5.8, "r²SCAN-D4": -4.6, "ωB97M(2)": -6.5, "CCSD(T)": -7.0}, "spread_across_methods_in_powers_of_ten": 2.5, "in_ωB97M-V": {"set_by": "the saddle", "ΔH_kJ_per_mol": 258, "log10_of_the_prefactor_of_exp(−ΔH/RT)_per_s": 13.6}}}, "species": [{"species": "Zr(NMe2)3(OtBu)", "name": "(tert-butoxo)tris(dimethylamido)zirconium", "formula": "C10H27N3OZr", "spin": "singlet", "starts_relaxed": {"by the learned potential": 40, "by DFT, until clearly higher": 2}, "in_PBE0-D3(BJ)": {"bonds_to_the_centre": [{"ligand": "NMe2", "count": 3, "distances_Å": {"Zr–N": 2.046}, "bond_order": 0.95, "relaxed_force_constant_N_per_m": 281, "ligand's_intrinsic_charge_e": -0.34}, {"ligand": "OtBu", "count": 1, "distances_Å": {"Zr–O": 1.941}, "bond_order": 0.93, "relaxed_force_constant_N_per_m": 342, "ligand's_intrinsic_charge_e": -0.4}], "angles_degrees": {"N–Zr–N": [107, 108], "N–Zr–O": [111]}, "centre's_charge_e": {"intrinsic": 1.43, "Bader": 2.45}, "dipole_moment_D": 0.48, "highest_filled_level_eV": -5.86, "orbital_gap_eV": 5.53, "zero_point_energy_kJ_per_mol": 967.5, "entropy_at_298_K_J_per_mol_K": 673, "strongest_harmonic_infrared_bands_[cm⁻¹,km/mol]": [[985, 390], [1074, 263], [1238, 369], [2962, 717], [2996, 295]], "atoms_Å": "Zr 0.000 0.000 0.000; C -1.029 2.121 -2.131; N -1.283 1.164 -1.089; C -2.691 0.942 -0.873; H -1.466 1.809 -3.092; H -1.456 3.106 -1.891; H 0.045 2.251 -2.277; H -3.207 1.861 -0.557; H -2.856 0.195 -0.087; H -3.198 0.575 -1.778; C 0.605 -0.138 2.928; N 0.003 0.702 1.922; C -0.598 1.884 2.480; H -0.124 -0.469 3.683; H 1.037 -1.040 2.480; H 1.417 0.379 3.461; H -1.058 2.486 1.694; H 0.145 2.514 2.993; H -1.376 1.640 3.219; C 3.032 0.930 -0.218; N 1.877 0.272 -0.767; C 2.155 -0.377 -2.024; H 2.787 1.395 0.739; H 3.407 1.718 -0.888; H 3.863 0.229 -0.052; H 1.263 -0.884 -2.411; H 2.476 0.341 -2.794; H 2.945 -1.137 -1.934; C -2.423 -3.280 -0.214; C -0.902 -3.212 -0.153; C -0.293 -3.802 -1.419; C -0.386 -3.947 1.077; O -0.521 -1.869 -0.060; H -2.770 -4.313 -0.292; H -2.854 -2.838 0.686; H -2.788 -2.725 -1.080; H -0.558 -4.854 -1.534; H 0.795 -3.721 -1.384; H -0.651 -3.258 -2.296; H -0.663 -5.003 1.053; H -0.801 -3.500 1.982; H 0.703 -3.878 1.126"}}, {"species": "Zr(NMe2)3(OH)", "name": "tris(dimethylamido)(hydroxo)zirconium", "formula": "C6H19N3OZr", "spin": "singlet", "starts_relaxed": {"by the learned potential": 32, "by DFT, until clearly higher": 1}, "in_PBE0-D3(BJ)": {"bonds_to_the_centre": [{"ligand": "NMe2", "count": 3, "distances_Å": {"Zr–N": 2.04}, "bond_order": 0.97, "relaxed_force_constant_N_per_m": 286, "ligand's_intrinsic_charge_e": -0.33}, {"ligand": "OH", "count": 1, "distances_Å": {"Zr–O": 1.956}, "bond_order": 0.91, "relaxed_force_constant_N_per_m": 260, "ligand's_intrinsic_charge_e": -0.45}], "angles_degrees": {"N–Zr–N": [106, 107], "N–Zr–O": [111, 112, 113]}, "centre's_charge_e": {"intrinsic": 1.45, "Bader": 2.46}, "dipole_moment_D": 0.52, "highest_filled_level_eV": -5.89, "orbital_gap_eV": 5.56, "zero_point_energy_kJ_per_mol": 670.1, "entropy_at_298_K_J_per_mol_K": 588, "strongest_harmonic_infrared_bands_[cm⁻¹,km/mol]": [[653, 174], [985, 407], [2964, 708], [2998, 284], [4023, 167]], "atoms_Å": "Zr 0.000 0.000 0.000; C -2.423 -1.543 -0.761; N -0.983 -1.618 -0.762; C -0.493 -2.811 -1.396; H -2.841 -1.557 -1.778; H -2.876 -2.378 -0.206; H -2.768 -0.618 -0.284; H -0.844 -3.717 -0.881; H 0.598 -2.825 -1.390; H -0.827 -2.886 -2.442; C 0.293 1.005 2.779; N -0.201 -0.124 2.029; C -0.812 -1.120 2.867; H 1.069 0.709 3.500; H 0.741 1.753 2.115; H -0.505 1.510 3.343; H -1.181 -1.952 2.264; H -1.659 -0.712 3.439; H -0.099 -1.527 3.599; C 2.438 0.137 -1.749; N 1.983 -0.237 -0.432; C 3.060 -0.662 0.422; H 1.603 0.482 -2.370; H 2.907 -0.708 -2.274; H 3.174 0.953 -1.715; H 2.684 -0.918 1.414; H 3.573 -1.547 0.018; H 3.822 0.123 0.542; O -0.677 1.682 -0.736; H -1.180 2.477 -0.867"}}, {"species": "Me2C=CH2", "name": "isobutene", "formula": "C4H8", "smiles": "C=C(C)C", "spin": "singlet"}], "run_times": ["search over shapes, conformers and spins, with the learned potential OrbMol-v2, 3 runs (12 to 42 atoms): 18 to 708 s each on 4 vCPUs (AMD EPYC, Intel Xeon).", "PBE0-D3(BJ) relaxations and vibrations, in the DFT code, 2 runs (30 to 42 atoms): 176 to 959 s each on 16 vCPUs (AMD EPYC).", "single points in four functionals, with PBE0's charges and bond orders, in the DFT code, 3 runs (30 to 42 atoms): 112 to 464 s each on 16 vCPUs (AMD EPYC).", "PBE0-D3(BJ) relaxations and vibrations, in the DFT code (12 atoms): 16 s on 4 vCPUs (AMD EPYC).", "single points in four functionals, with PBE0's charges and bond orders, in the DFT code (12 atoms): 53 s on 4 vCPUs (AMD EPYC).", "PBE0 single points without and with spin–orbit coupling, in the DFT code, 2 runs (42 atoms): 39 to 44 s each on 16 vCPUs (AMD EPYC).", "CCSD(T) in a triple-zeta basis, and MP2 in a quadruple-zeta one, in the DFT code, 3 runs (30 to 42 atoms): 58 to 163 s each on one H200.", "PBE0 single points without and with spin–orbit coupling, in the DFT code (30 atoms): 19 s on 8 vCPUs (AMD EPYC).", "PBE0 single points without and with spin–orbit coupling, in the DFT code (12 atoms): 4 s on 4 vCPUs (AMD EPYC).", "CCSD(T) in a triple-zeta basis, and MP2 in a quadruple-zeta one, in the DFT code (12 atoms): 16 s on 8 vCPUs (AMD EPYC).", "search for the saddle point, with the learned potential OrbMol-v2 (42 atoms): 2,504 s on 4 vCPUs (AMD EPYC).", "PBE0-D3(BJ) saddle search and vibrations, in the DFT code (42 atoms): 513 s on 16 vCPUs (AMD EPYC)."]}